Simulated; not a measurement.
{"formula": "YRhIn5", "space_group": "P4/mmm", "property": "electric field gradients and quadrupole couplings", "method": {"name": "r²SCAN", "program": "dft", "known_error": "In our tests on 74 crystals, 83 quadrupole couplings of various elements lay typically 10% from the measured ones, and within 25% four times in five, though small ones can be far off."}, "notes": ["The gradients are for atoms at rest. Vzz is the tensor's principal value of largest size. A coupling is the size of eQVzz/h, for the isotope's tabulated quadrupole moment Q (Stone, IAEA, INDC(NDS)-0833, 2021). A site's number counts its element's sites in the structure's order.", "Spin–orbit coupling is left out, which can move the gradients at and beside In. In our tests it moved some heavy elements' by next to nothing, and Bi's in Bi₂Se₃ by over half."], "caution": "Some of these results are doubtful; see the notes after them.", "values": {"sites": {"Y": {"Vzz_1e21_V_per_m2": -0.91, "asymmetry": 0.0}, "Rh": {"Vzz_1e21_V_per_m2": -0.01}, "In1": {"Vzz_1e21_V_per_m2": 7.89, "asymmetry": 0.0, "Vzz_axis": "along c", "isotope": "115In", "quadrupole_coupling_size_MHz": 147, "highest_NQR_line_MHz": 24.6}, "In2": {"Vzz_1e21_V_per_m2": 20.0, "asymmetry": 0.47, "Vzz_axis": "at right angles to c", "isotope": "115In", "quadrupole_coupling_size_MHz": 373, "highest_NQR_line_MHz": 61.1}}}, "structure": {"cell": {"a": 4.63, "c": 7.446}, "sites": [["Y", "1a", 0, 0, 0], ["Rh", "1b", 0, 0, 0.5], ["In", "1c", 0.5, 0.5, 0], ["In", "4i", 0, 0.5, 0.3017]], "relaxed_in": "r²SCAN", "starting_structure": "a calculated one from the Materials Project"}, "ground_state": {"method": "r²SCAN", "program": "dft", "energy_above_hull_meV_per_atom": 0, "magnetic_order": "none"}, "notes_on_the_results": {"notes": ["By Löwdin's projections, In1's p orbital along the axis of Vzz holds 0.64 electrons, and the two across it 0.75 each on average; In2's p orbital along the axis of Vzz holds 0.51 electrons, and the two across it 0.74 each on average. These counts move charge from anions to cations, so they compare only between sites with like neighbours, and to about 0.03 electron. In our tests such counts followed large changes of a gradient, but not always those of about 10%.", "At Y and Rh, a coarser mesh of k-points may change the gradient by up to a quarter, or by 0.04 × 10²¹ V/m² where it is small.", "At Rh the asymmetry comes out as 0.00. Only Vzz is given as a value, and it shows only that the gradient is near zero, since in a metal so small a one may be mostly the k-mesh's noise."]}, "run_times": {"this_property": ["r²SCAN single point with electric field gradients (7 atoms, 2,592 k-points): 9 s on 16 vCPUs (AMD EPYC).", "r²SCAN single point with electric field gradients (7 atoms, 1,210 k-points): 21 s on 4 vCPUs (AMD EPYC).", "r²SCAN single point (7 atoms, 576 k-points): 22 s on 4 vCPUs (AMD EPYC).", "Together these used 5.3 vCPU-minutes."]}}